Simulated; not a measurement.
{"what": "Modifying a surface, as before an etch: N replaced by 3 F, on GaN(10-10), with one F on each top Ga and one H on each top N", "coverage": "2 exchanges in the cell, which is 2.0 per nm², or 1/3 for each (1×1) cell of the unreconstructed face", "series": "The coverage changes, through 1, 2, 3, 4 and 6 in the cell.", "method": "Plane-wave PAW DFT in our DFT code, with a smooth cutoff centred on 570 eV, a Γ-centred 2×2 mesh, a dipole correction, and Gaussian smearing of 0.02 eV, extrapolated to zero. Slabs and gases were relaxed in r²SCAN+rVV10. RPBE, rev-vdW-DF2 and HSE06 are single points on the r²SCAN+rVV10 structures and lattice, and of those only rev-vdW-DF2 has dispersion. The cell keeps the untreated lattice, so a modified layer can be strained. Energies have no zero-point, thermal or spin–orbit terms, and none is a barrier. Each slab's energy had a search for lower electronic states, spin-polarised ones included (a lighter one in HSE06). Each gas is the lowest of a few shapes, in each functional's own lowest spin, which needn't be the measured ground state.", "starting_surface": "Ga₄₈F₁₂H₁₂N₄₈, over 98.6 Å². The slab was cut from the bulk crystal, with 4 bilayers and the same ending on its back. That and the lowest 2 bilayers are held. The best arrangements from annealing with the learned potential PET-MAD-S were at most 0.01 eV lower in DFT.", "search": "Basin hopping with short anneals, on the learned potentials PET-MAD-XS and PET-MAD-S (1.6), which have no spin, tried 6,116 structures, with the added atoms on the surface, in its bonds and beneath it. From the lowest, 400 more were tried on another learned potential. In at least one round the lowest there didn't count, as part of its layer had come off or stood too high. The lowest structures on like materials and at a neighbouring coverage (after a further search) were also tried here, first on a learned potential. The surface's own atoms could move, but none was added or lost beyond the exchange, which fixes only the net composition. A structure didn't count if a molecule had come off, if two like added atoms had bonded, if one lay among the held atoms, or if it stood over 6 Å above the starting top. DFT calculated 21 of them and relaxed 9, with PET-MAD-S choosing the optimiser's steps. The lowest in this cell needn't be the real surface's form, nor one that it can reach.", "known_errors": "This surface's values haven't been checked against measurements. On elemental metals, r²SCAN+rVV10 overbound 14 measured adatoms by a mean 12% of their bonds (0.41 eV), and RPBE erred by 5%. Against nine measured enthalpies of reactions among main-group gases, the bare electronic energies were off by a mean 2% (0.16 eV) in r²SCAN+rVV10, 8% in RPBE, 5% in rev-vdW-DF2 and 2% in HSE06. Against four of tungsten's fluorides, which also lack spin–orbit coupling, r²SCAN+rVV10 overbound by a mean 7% (0.9 eV). Removal energies haven't been checked against measurements, and aren't etch rates. They can jump by several eV between coverages, with how well the hole heals. Of about 1,600 whose remaining atoms another calculation also reached, a fifth were over 10% lower with the rest in its lowest known form. RPBE's removal energies can be far below the others'. In one test each on Si, TiN and HfO₂, relaxing the slabs in RPBE at its own volume raised them by 1, 5 and 19% (up to 0.65 eV), which closed under a fifth of that difference. A second search, twice as hard and from another seed, ended over 0.05 eV a cell above or below the first in 3 of 78 plain overlayers, and in 33 of 76 rebuilt layers. Those 33 differed by a median 3% of the mean reaction energy (0.04 eV), and four by over 10%. On the same structures and one k-point, VASP differed from our DFT code by a mean 0.7% in both 173 reaction energies (0.01 eV) and 100 removal energies (0.03 eV). Lower structures can still have been missed. A rebuilt layer's shift of levels depends on the structure that its search ended in, which all the methods share. In 76 such layers a second search moved it by a mean 22% (0.24 eV) in r²SCAN+rVV10, and by up to 2 eV, with a change of sign. It moved 78 plain overlayers' shifts by a mean 4%, and seven of those by 0.05 to 0.5 eV.", "lowest_structure_in_r²SCAN+rVV10": "Back bonds broken in the cell, besides those of the atoms that were exchanged: 1. Added atoms that lie beneath a neighbour: 1. Atoms other than H, N, O, S and halogens that lie over 1.2 Å from the starting places that they best match: 1 Ga (up to 5.1 Å; 1 lifted by over 1.5 Å, and at most 2.6).", "reaction_energies_eV (negative is downhill)": [{"reaction": "N(surface) + 3 HF(g) → 3 F(surface) + NH₃(g)", "mean_from_the_starting_surface": {"r²SCAN+rVV10": -1.59, "RPBE": -0.62, "rev-vdW-DF2": -1.09, "HSE06": -0.99}, "methods_on_its_sign": "they agree", "mean_from_1_to_2_in_the_cell": {"r²SCAN+rVV10": -2.17, "RPBE": -0.94, "rev-vdW-DF2": -1.6, "HSE06": -1.43}}, {"reaction": "N(surface) + 3/2 F₂(g) → 3 F(surface) + 1/2 N₂(g)", "mean_from_the_starting_surface": {"r²SCAN+rVV10": -9.03, "RPBE": -7.91, "rev-vdW-DF2": -8.39, "HSE06": -8.6}, "methods_on_its_sign": "they agree"}], "taking_off_an_atom": {"about": "The energy to take one atom of the surface into the gas, alone or with ligands from within 5 Å. PET-MAD-S ranked up to 12 unlike atoms that have enough within that reach, mostly with only their own and the nearest others, and DFT relaxed what the easiest of those left behind. That had no further search, so each value is an upper bound on its reaction's energy in this cell. A lone atom was taken from a modified site. Bonds and moves are net changes, since a like atom can drop into the hole. Only these products were tried.", "from_this_surface": [{"leaves_as": "GaF₃(g)", "its_unpaired_electrons_in_r²SCAN+rVV10": 0, "energy_eV": {"r²SCAN+rVV10": 2.2, "RPBE": 0.64, "rev-vdW-DF2": 1.63, "HSE06": 1.45}, "methods_on_the_sign": "they agree", "bonds_cut": {"Ga–F": 3}, "its_ligands": "It had 3 of its 3 ligands already.", "atoms_tried": 6, "largest_move_of_the_rest_Å": 0.36}]}, "the_modified_layer": {"about": "All in r²SCAN+rVV10, as means over each group. For the surface's own atoms, two numbers are the values before and after the modification. Bonds are judged by distance. A back bond joins two of the starting surface's atoms, other than H and terminal groups, and counts as broken once it's 25% longer or another atom has gone into it. ICOHP (more negative for a stronger covalent bond, and not a bond energy) and the bond order ICOBI come from our DFT code's own, still provisional projection, and compare only between bonds of the same elements. Bader's charges are left out where their basins are in doubt. Löwdin's depend on the projection, and show only trends. The starting surface already has atoms like the added ones, so which count as added, here and in the structure, goes only by matching their places, and differs from the net change. That also counts any contact that has only slipped across our limit for a bond, with hardly a move.", "added_atoms": [{"atoms": "4 F, bonded to 2 Ga", "height_over_those_Å": 0.92, "Bader_charge_e": -0.77, "Löwdin_charge_e": -0.44, "F–Ga": {"length_Å": 1.953, "range_Å": [1.82, 2.16], "ICOHP_eV": -4.28, "ICOBI": 0.37}}, {"atoms": "1 F, bonded to 2 Ga, with at least one of those over 0.6 Å above it", "height_over_those_Å": 0.25, "Bader_charge_e": -0.78, "Löwdin_charge_e": -0.47, "F–Ga": {"length_Å": 1.987, "range_Å": [1.95, 2.03], "ICOHP_eV": -3.74, "ICOBI": 0.32}}, {"atoms": "1 F, bonded to 1 Ga", "height_over_those_Å": 1.62, "Bader_charge_e": -0.7, "Löwdin_charge_e": -0.48, "F–Ga": {"length_Å": 1.719, "ICOHP_eV": -7.51, "ICOBI": 0.75}}], "net_change_in_the_count_of_F_atoms, by_their_bonds_to_atoms_other_than_H": {"F with 1": -1, "F with 2": 7}, "lowest_and_highest_added_atom_over_the_starting_top_Å": [-2.78, 2.64], "mean_distance_to_the_nearest_like_added_atom_Å": {"F": 2.96}, "the_surface's_atoms": [{"atoms": "5 Ga, bonded to 1 F of the added atoms", "rise_Å": 0.03, "Bader_charge_e": [1.71, 1.79], "change_of_Löwdin_charge_e": 0.1, "back_bonds_an_atom": {"before": 3.8, "kept": 2.8, "lost_in_the_exchange": 1.0}, "kept_back_bonds": {"to": "N", "length_Å": [1.942, 1.908], "ICOHP_eV": [-5.66, -6.08], "ICOBI": [0.663, 0.71]}}, {"atoms": "2 Ga, bonded to 2 F of the added atoms", "rise_Å": 0.35, "Bader_charge_e": [1.8, 1.94], "change_of_Löwdin_charge_e": 0.06, "back_bonds_an_atom": {"before": 3.0, "kept": 3.0}, "kept_back_bonds": {"to": "N", "length_Å": [1.939, 2.057], "ICOHP_eV": [-5.58, -4.43], "ICOBI": [0.645, 0.504]}}, {"atoms": "1 lifted Ga, bonded to 2 F of the added atoms", "rise_Å": 2.62, "Bader_charge_e": [1.8, 2.15], "change_of_Löwdin_charge_e": 0.41, "back_bonds_an_atom": {"before": 3.0, "kept": 0.0, "broken": 1.0, "lost_in_the_exchange": 2.0}}], "broken_back_bonds_in_the_cell": 1}, "levels_eV": {"about": "The edges are the highest filled and lowest empty levels on the mesh, from the vacuum over the top face. The whole slab's are often states of its untreated back, so the upper half's take only levels with a third or more of their weight above about the starting slab's middle, and can jump by 1 eV or more as a level crosses that share. They are a thin slab's, which may be surface states, and aren't the bulk's ionisation energy or electron affinity.", "edges": {"r²SCAN+rVV10": {"before": {"whole_slab": [-8.07, -5.13], "upper_half": [-8.07, -5.13]}, "after": {"whole_slab": [-8.87, -5.93], "upper_half": [-8.87, -5.93]}}, "HSE06": {"before": {"whole_slab": [-8.68, -4.83], "upper_half": [-8.68, -4.83]}, "after": {"whole_slab": [-9.51, -5.66], "upper_half": [-9.51, -5.66]}}}, "rise_of_the_vacuum_level_over_the_held_atoms'_potential": {"r²SCAN+rVV10": 0.82, "RPBE": 0.81, "rev-vdW-DF2": 0.81, "HSE06": 0.85}}, "other_structures": {"others_that_r²SCAN+rVV10_relaxed_to_within_0.01_to_0.2_eV_a_cell": 0, "some_with_other_sites_or_bonds (which needn't be the next lowest)": [{"r²SCAN+rVV10_energy_above_this_one_eV_a_cell": -0.01, "added_atoms": "3 F bonded to 2 Ga; 2 F bonded to 1 Ga; 1 F bonded to 2 Ga, with at least one of those over 0.6 Å above it. Broken bonds of the surface's own: 2."}, {"r²SCAN+rVV10_energy_above_this_one_eV_a_cell": 1.27, "added_atoms": "4 F bonded to 2 Ga; 1 F bonded to 1 Ga; 1 F bonded to 1 H. Broken bonds of the surface's own: 0."}]}, "structure": {"about": "Relaxed in r²SCAN+rVV10, in Cartesian Å, and without its 60 deepest atoms.", "cell": [[10.845, 0.0, 0.0], [-4.937, 9.095, 0.0], [0.0, 0.0, 32.0]], "added": ["F 4.52 4.69 16.98", "F 3.85 5.62 14.45", "F -1.45 2.81 14.41", "F 1.42 4.28 14.26", "F 4.55 1.57 12.34", "F 7.16 0.10 11.55"], "others": ["Ga 4.96 4.30 15.36", "F 6.24 3.08 15.24", "F 6.28 5.48 14.39", "F -1.84 6.91 14.34", "F 0.81 1.77 14.27", "F 3.88 3.25 14.16", "F 7.99 0.26 13.93", "H 7.03 3.45 13.68", "H 4.66 8.02 13.67", "H 1.84 6.61 13.65", "H -0.95 5.11 13.64", "H 1.59 0.51 13.60", "Ga 8.52 1.78 13.18", "Ga 0.28 3.09 13.14", "Ga 2.90 4.53 13.03", "Ga -2.29 7.52 12.74", "N 7.26 3.16 12.71", "N 4.89 7.76 12.71", "Ga 5.75 6.03 12.71", "N -0.76 4.74 12.70", "N 2.01 6.33 12.68", "N 1.80 0.11 12.66", "H -0.08 8.42 12.27", "N -0.88 1.74 11.91", "N 1.90 3.23 11.88", "Ga 3.19 7.52 11.87", "N 4.63 4.71 11.87", "Ga 8.38 4.53 11.87", "Ga 0.02 0.06 11.87", "Ga 0.33 6.05 11.83", "N 7.45 6.23 11.82", "Ga 5.60 3.06 11.81", "Ga 2.70 1.53 11.78", "N -0.63 7.73 11.76", "Ga -1.22 2.28 10.09", "Ga 1.56 3.78 10.06", "Ga 4.34 5.29 10.03", "N 3.43 7.03 10.03", "N 8.68 3.98 10.02", "N -4.63 8.54 10.02", "N 0.63 5.49 10.00", "Ga -3.70 6.82 10.00", "N 5.89 2.47 9.99", "N 3.09 0.96 9.98", "Ga -0.92 8.35 9.97", "Ga 6.80 0.81 9.82", "Ga -1.07 5.29 9.10", "Ga 1.73 6.80 9.10", "Ga 4.53 8.34 9.10", "N 0.46 2.48 9.09", "Ga 7.00 3.81 9.09", "Ga 1.37 0.77 9.08", "N 6.04 5.51 9.08", "Ga 4.16 2.29 9.08", "N 8.54 0.96 9.08", "N 3.25 4.00 9.08", "N -2.00 7.01 9.07", "N 0.79 8.52 9.06"]}, "run_times": ["r²SCAN+rVV10 relaxation of the starting surface in our DFT code, with other functionals' single points (120 atoms): 1,355 s on 16 vCPUs (Intel Xeon).", "r²SCAN+rVV10 relaxations of a gas in our DFT code, with other functionals' single points, 5 runs (2 to 4 atoms): 56 to 1,851 s each on 8 vCPUs (AMD EPYC, Intel Xeon).", "relaxations with the treatment undone, on the learned potential PET-MAD-S (1.6): 104 s on 16 vCPUs (AMD EPYC 9755).", "HSE06 single points in our DFT code, from r²SCAN+rVV10's states, 2 runs (120 to 124 atoms): 38 to 70 s each on one H100.", "basin hopping on the learned potentials PET-MAD-XS and PET-MAD-S (1.6), 3 runs (124 atoms): 1,590 to 2,274 s each on 16 vCPUs (AMD EPYC).", "random changes to structures, with no calculation, 2 runs: 10 to 12 s each on 4 vCPUs (AMD EPYC).", "relaxations with a learned potential, and not DFT, 4 runs (124 atoms): 1 to 33 s each on one shared H100.", "r²SCAN+rVV10 relaxations of a coverage's candidates in our DFT code, with other functionals' single points, 2 runs (124 atoms): 937 to 3,252 s each on 16 vCPUs (AMD EPYC 9755).", "r²SCAN+rVV10 relaxations of the surfaces that products leave behind, in our DFT code, with other functionals' single points (120 atoms): 795 s on 16 vCPUs (Intel Xeon 6975P-C)."]}